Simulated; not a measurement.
{"formula": "SrFe2Cl8", "space_group": "C2/c", "property": "Bader charges", "method": {"name": "r²SCAN+U+rVV10 (U = 2.5 eV on Fe), with Bader's analysis of the density", "program": "our DFT code", "known_error": "In our tests on over 100 crystals, our DFT code's and VASP's mean charges of an element differed by 0.01 e in the median, and by about 0.3 e at most, in perchlorates, where our DFT code's match a calculation with all the electrons."}, "notes": ["Sites are numbered by element in the order of the structure's list, and are given only where an element's atoms differ by 0.05 e or more.", "A Bader charge is not an oxidation state: in a salt it's usually smaller, and in an alloy it also counts how the atoms share the space.", "Our own script averages the atoms' charges, and gives any maximum of the density on a bond between two like atoms of a non-metal or metalloid to those atoms.", "The remaining notes are on the crystal's structure and ground state.", "In our tests on five chlorides and bromides, the gap in r²SCAN with a U was up to 1.5 eV too narrow.", "r²SCAN+U+rVV10 can choose the wrong magnetic order, or give one to a crystal that really has none."], "caution": "The crystal's structure or ground state is in some doubt; see the notes after the results.", "values": {"mean_charges_e": {"Sr": 1.65, "Fe": 1.6, "Cl": -0.61}, "charges_of_unlike_sites_e": {"Cl1": -0.66, "Cl2": -0.53, "Cl3": -0.62, "Cl4": -0.62}, "mean_basin_volumes_Å3": {"Sr": 19.1, "Fe": 11.1, "Cl": 32.9}}, "structure": {"cell": {"a": 16.172, "b": 9.243, "c": 10.84, "beta": 131.02}, "sites": [["Sr", "4e", 0, 0.0358, 0.25], ["Fe", "8f", 0.0975, 0.2684, 0.0548], ["Cl", "8f", 0.0707, 0.1661, 0.6123], ["Cl", "8f", 0.1078, 0.4824, -0.011], ["Cl", "8f", 0.1485, 0.2543, 0.3012], ["Cl", "8f", 0.194, 0.1087, 1.0403]], "relaxed_in": "r²SCAN+U+rVV10 (U = 2.5 eV on Fe)", "starting_structure": "a calculated one from the Alexandria database"}, "ground_state": {"method": "r²SCAN+U+rVV10", "program": "our DFT code", "energy_above_hull_meV_per_atom": 56, "magnetic_order": "antiferromagnetic"}, "notes_on_the_results": {"notes": ["The remaining notes are on the crystal's structure and ground state.", "The crystal's relaxation moved far from the starting structure.", "Another structure of this formula, one built by analogy with a form of SrAl₂Cl₈, in space group I4_1/acd, lies 5 meV per atom below the crystal."]}, "run_times": {"this_property": ["Our DFT code, r²SCAN+U+rVV10 single point with Bader charges (44 atoms, 36 k-points, spin-polarised): 80 s on 16 vCPUs (AMD EPYC)."]}}